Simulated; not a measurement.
{"series": "CH2C(O)O* + O* → CHC(O)O* + OH*, on the clean faces of conductors", "what_changes": "the face", "about": "These values are gathered from the members' own records, and the series may have further members that aren't given here. A pair of members is compared in the methods that have both. The methods disagree on it if two put it in opposite orders, each by more than any stated margin, and it's otherwise too close to tell if one is within that margin. Signs are counted likewise. A percentage is null where the mean size is within the margin. Agreement between methods doesn't show that they're right.", "quantities": [{"quantity": "the reaction's energy, in eV", "methods_and_checks": ["Plane-wave PAW DFT. rev-vdW-DF2 made the structures and vibrations, from starts that learned potentials proposed, and r²SCAN+rVV10, optB88-vdW and RPBE are single points on those structures. optB88-vdW is close kin to rev-vdW-DF2, so their agreement shows little, and RPBE has no dispersion, so it binds large fragments too weakly. A star marks what is adsorbed. Each fragment is alone in its cell on a clean face, where a film that grows is crowded and rough. Energies are electronic, with no zero-point energy unless they say so. Against 9 binding energies of H, O and small molecules on Ru, Rh and Ir, derived from measurements, the mean absolute error was 0.33 eV (29% of the mean size) in rev-vdW-DF2, 0.49 (43%) in r²SCAN+rVV10, 0.33 (29%) in optB88-vdW and 0.29 (25%) in RPBE. In rev-vdW-DF2, all of them were too strong. RPBE's error is mostly that of NH₃ and two alkanes, which it binds too weakly or not at all. In rev-vdW-DF2, 7 differences between them of over 0.2 eV (0.61 on average) were 25% off, and 100% had the right sign. So rev-vdW-DF2 missed our pass mark (0.2 eV and 25%, with differences under 50% off and 85% right in sign). Trends between faces are barely tested. No measured case had a halogen, a precursor or a large ligand, or was on Mo or a compound."], "members": [{"member": "Ir(100)", "rev-vdW-DF2": -0.24, "r²SCAN+rVV10": -0.24, "optB88-vdW": -0.21, "RPBE": -0.41}, {"member": "Ir(111)", "rev-vdW-DF2": 0.39, "r²SCAN+rVV10": 0.53, "optB88-vdW": 0.41, "RPBE": 0.13}, {"member": "Ir(211)", "rev-vdW-DF2": 0.15, "r²SCAN+rVV10": 0.03, "optB88-vdW": 0.25, "RPBE": 0.26}, {"member": "Mo(110)", "rev-vdW-DF2": 1.13, "r²SCAN+rVV10": 1.2, "optB88-vdW": 1.2, "RPBE": 0.98}, {"member": "Mo(321)", "rev-vdW-DF2": 0.35, "r²SCAN+rVV10": 0.36, "optB88-vdW": 0.35, "RPBE": 0.23}, {"member": "Pt(111)", "rev-vdW-DF2": -0.02, "r²SCAN+rVV10": 0.16, "optB88-vdW": 0.0, "RPBE": -0.31}, {"member": "Rh(100)", "rev-vdW-DF2": 0.15, "r²SCAN+rVV10": 0.24, "optB88-vdW": 0.16, "RPBE": -0.1}, {"member": "Rh(111)", "rev-vdW-DF2": 0.55, "r²SCAN+rVV10": 0.63, "optB88-vdW": 0.6, "RPBE": 0.41}, {"member": "Rh(211)", "rev-vdW-DF2": -0.07, "r²SCAN+rVV10": -0.18, "optB88-vdW": 0.02, "RPBE": 0.06}, {"member": "Ru(10-11)", "rev-vdW-DF2": 0.67, "r²SCAN+rVV10": 0.73, "optB88-vdW": 0.65, "RPBE": 0.51}, {"member": "Ru(10-15)", "rev-vdW-DF2": 0.36, "r²SCAN+rVV10": 0.28, "optB88-vdW": 0.45, "RPBE": 0.66}], "agreement": {"margin": 0.05, "all methods but RPBE": {"on_each_member's_sign": {"agree": 8, "disagree": 0, "too_close_to_tell": 3}, "on_each_pair's_order": {"agree": 47, "disagree": 3, "too_close_to_tell": 5}}, "all methods": {"on_each_member's_sign": {"agree": 7, "disagree": 3, "too_close_to_tell": 1}, "on_each_pair's_order": {"agree": 42, "disagree": 10, "too_close_to_tell": 3}}, "r²SCAN+rVV10 against rev-vdW-DF2": {"on_each_member's_sign": {"agree": 9, "disagree": 0, "too_close_to_tell": 2}, "on_each_pair's_order": {"agree": 48, "disagree": 1, "too_close_to_tell": 6}, "mean_difference": 0.0291, "mean_absolute_difference_as_percent_of_the_mean_size": 23.0, "mean_absolute_difference_in_changes_between_members_as_percent_of_their_mean_size": 26.5}, "optB88-vdW against rev-vdW-DF2": {"on_each_member's_sign": {"agree": 9, "disagree": 0, "too_close_to_tell": 2}, "on_each_pair's_order": {"agree": 49, "disagree": 0, "too_close_to_tell": 6}, "mean_difference": 0.0418, "mean_absolute_difference_as_percent_of_the_mean_size": 12.3, "mean_absolute_difference_in_changes_between_members_as_percent_of_their_mean_size": 10.9}, "RPBE against rev-vdW-DF2": {"on_each_member's_sign": {"agree": 8, "disagree": 2, "too_close_to_tell": 1}, "on_each_pair's_order": {"agree": 45, "disagree": 4, "too_close_to_tell": 6}, "mean_difference": -0.0909, "mean_absolute_difference_as_percent_of_the_mean_size": 51.0, "mean_absolute_difference_in_changes_between_members_as_percent_of_their_mean_size": 46.8}}}, {"quantity": "the barrier, as the rise from the reactants to the highest of them, the top and the products, in eV", "methods_and_checks": ["Plane-wave PAW DFT. rev-vdW-DF2 made the structures and vibrations, from starts that learned potentials proposed, and r²SCAN+rVV10, optB88-vdW and RPBE are single points on those structures. optB88-vdW is close kin to rev-vdW-DF2, so their agreement shows little, and RPBE has no dispersion, so it binds large fragments too weakly. A star marks what is adsorbed. Each fragment is alone in its cell on a clean face, where a film that grows is crowded and rough. Energies are electronic, with no zero-point energy unless they say so. Against 15 barriers of small molecules on Ru, Rh, Ir and NiAl, derived from measurements (three are those of functionals that match molecular beams, one of them RPBE), the mean absolute error was 0.41 eV (46% of the mean size) in rev-vdW-DF2, 0.50 (55%) in r²SCAN+rVV10, 0.35 (39%) in optB88-vdW and 0.16 (18%) in RPBE. On average rev-vdW-DF2 put the 7 from the gas 0.56 eV (77%) too low, the 5 splittings on the surface 0.29 eV (31%) too low and the 3 recombinations 0.28 eV (22%) too high. In rev-vdW-DF2, 29 differences between them of over 0.2 eV (0.87 on average) were 58% off, and 86% had the right sign. So rev-vdW-DF2 missed our pass mark (0.2 eV and 25%, with differences under 50% off and 85% right in sign). RPBE met it. Trends between faces are barely tested. No measured case had a halogen, a precursor or a large ligand, or was on Mo or a silicide."], "members": [{"member": "Ir(100)", "rev-vdW-DF2": 1.17, "r²SCAN+rVV10": 1.24, "optB88-vdW": 1.24, "RPBE": 1.26}, {"member": "Ir(111)", "rev-vdW-DF2": 1.53, "r²SCAN+rVV10": 1.65, "optB88-vdW": 1.6, "RPBE": 1.59}, {"member": "Ir(211)", "rev-vdW-DF2": 1.73, "r²SCAN+rVV10": 1.84, "optB88-vdW": 1.81, "RPBE": 1.88}, {"member": "Mo(110)", "rev-vdW-DF2": 1.61, "r²SCAN+rVV10": 1.69, "optB88-vdW": 1.72, "RPBE": 1.65}, {"member": "Mo(321)", "rev-vdW-DF2": 1.25, "r²SCAN+rVV10": 1.31, "optB88-vdW": 1.3, "RPBE": 1.3}, {"member": "Pt(111)", "rev-vdW-DF2": 1.29, "r²SCAN+rVV10": 1.62, "optB88-vdW": 1.32, "RPBE": 1.03}, {"member": "Rh(100)", "rev-vdW-DF2": 1.29, "r²SCAN+rVV10": 1.41, "optB88-vdW": 1.34, "RPBE": 1.31}, {"member": "Rh(111)", "rev-vdW-DF2": 1.69, "r²SCAN+rVV10": 1.83, "optB88-vdW": 1.75, "RPBE": 1.76}, {"member": "Rh(211)", "rev-vdW-DF2": 1.41, "r²SCAN+rVV10": 1.41, "optB88-vdW": 1.52, "RPBE": 1.68}, {"member": "Ru(10-11)", "rev-vdW-DF2": 1.62, "r²SCAN+rVV10": 1.77, "optB88-vdW": 1.64, "RPBE": 1.45}, {"member": "Ru(10-15)", "rev-vdW-DF2": 1.52, "r²SCAN+rVV10": 1.53, "optB88-vdW": 1.65, "RPBE": 1.94}], "agreement": {"margin": 0.05, "all methods but RPBE": {"on_each_member's_sign": {"agree": 11, "disagree": 0}, "on_each_pair's_order": {"agree": 41, "disagree": 3, "too_close_to_tell": 11}}, "all methods": {"on_each_member's_sign": {"agree": 11, "disagree": 0}, "on_each_pair's_order": {"agree": 32, "disagree": 14, "too_close_to_tell": 9}}, "r²SCAN+rVV10 against rev-vdW-DF2": {"on_each_member's_sign": {"agree": 11, "disagree": 0}, "on_each_pair's_order": {"agree": 44, "disagree": 2, "too_close_to_tell": 9}, "mean_difference": 0.108, "mean_absolute_difference_as_percent_of_the_mean_size": 7.4, "mean_absolute_difference_in_changes_between_members_as_percent_of_their_mean_size": 41.0}, "optB88-vdW against rev-vdW-DF2": {"on_each_member's_sign": {"agree": 11, "disagree": 0}, "on_each_pair's_order": {"agree": 46, "disagree": 0, "too_close_to_tell": 9}, "mean_difference": 0.0709, "mean_absolute_difference_as_percent_of_the_mean_size": 4.8, "mean_absolute_difference_in_changes_between_members_as_percent_of_their_mean_size": 17.7}, "RPBE against rev-vdW-DF2": {"on_each_member's_sign": {"agree": 11, "disagree": 0}, "on_each_pair's_order": {"agree": 38, "disagree": 8, "too_close_to_tell": 9}, "mean_difference": 0.0673, "mean_absolute_difference_as_percent_of_the_mean_size": 9.9, "mean_absolute_difference_in_changes_between_members_as_percent_of_their_mean_size": 89.9}}}]}